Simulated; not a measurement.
{"formula": "RbAgThSe3", "space_group": "Cmcm", "property": "lattice thermal conductivity", "of": {"temperature_K": 600}, "method": {"name": "the phonons' Boltzmann equation with three-phonon, four-phonon and isotope scattering, and wave-like tunnelling between branches, on forces from r²SCAN+rVV10", "program": "The DFT code, phono3py 4.13 and FourPhonon 1.3, with our own scripts for the force constants", "known_error": "In our tests near 300 K, some in PBEsol, crystals that were too anharmonic for this method or had imaginary modes came out at 0.3 to 4 times the measured value."}, "notes": ["The crystal is taken as perfectly ordered, and any mixing of its elements on one kind of site, as in a solid solution, would usually lower the conductivity, and greatly if their masses differ widely.", "An element's sites are numbered in the order in which the structure lists them.", "Wavevectors q are in the reciprocal axes of the conventional cell. After ≡ comes the shortest equivalent one.", "The vibrations are calculated without spin–orbit coupling, which can shift them with such heavy atoms.", "The remaining notes are on the crystal's structure and ground state.", "r²SCAN+rVV10 puts Cu's and Ag's filled d levels too high, so such a compound's gap is typically 0.6 to 1.1 eV too narrow, and can close."], "caution": "Some of these results are doubtful; see the notes after them.", "structure": {"cell": {"a": 4.315, "b": 14.827, "c": 11.043}, "sites": [["Rb", "4c", 0, 0.2537, 0.25], ["Ag", "4c", 0, 0.5389, 0.25], ["Th", "4a", 0, 0, 0], ["Se", "4c", 0, 0.9324, 0.25], ["Se", "8f", 0, 0.3704, 0.5467]], "relaxed_in": "r²SCAN+rVV10", "starting_structure": "a calculated one from the Open Quantum Materials Database"}, "values": {"conductivity_W_per_m_K": null}, "ground_state": {"method": "r²SCAN+rVV10", "program": "dft", "energy_above_hull_meV_per_atom": 0, "magnetic_order": "none"}, "notes_on_the_results": {"notes": ["The conductivity isn't settled, since in displacements as large as thermal motion's at 600 K the cubic forces are 32.7% of the harmonic ones, and we trust force constants of the lattice at rest only up to 30%. Its phonons' widths are on average 5.7% of their frequencies. The fitted force constants give no imaginary phonon.", "The solution itself came to 0.75 W/(m K), as a mean over directions. That and the figures below may be far off, and count as no values. In our tests, crystals that were too anharmonic mostly came out at 0.4 to 0.9 times their measured conductivities, but CuI at 4 times. The force constants were fitted to the forces in 118 randomly displaced supercells, with Born charges found by perturbation theory with r²SCAN.", "By direction, the solution came to 1.07 W/(m K) along a, 0.30 along b and 0.88 along c.", "The heat capacity is 1.40 MJ/(m³ K). In displacements as large as classical thermal motion's, the cubic forces are 33% of the harmonic ones. The strongest bonds set that figure, which says little of a loosely held atom. Over all the modes, most of which carry little heat, the phonons' widths are on average 5.7% of their frequencies, and would be 3.6% without four-phonon scattering. Four-phonon collisions make 25% of the scattering of those that carry the heat.", "Half of the heat is carried by phonons below 33 cm⁻¹, and nine tenths below 79, in a spectrum that reaches 204 and whose widest gap runs from 111 to 126. Half is carried by free paths of over 9.7 nm, in modes that hold 1.3% of the heat capacity. Half is carried by phonons that are faster than 1.5 km/s, and half by those that live longer than 6.1 ps. These medians follow whichever modes still carry the heat, so more scattering can raise them. Those figures are of the mean over directions. In the worst one, half of the heat is carried by modes that hold 0.25% of the heat capacity, and the carriers' velocities have a median component that way of 1.1 km/s, and their lifetimes a median of 10 ps. In the best, those are 1.0%, 1.3 km/s and 6.0 ps.", "By frequency, 22% of the heat is carried below 20 cm⁻¹, and from there, in steps of 10 cm⁻¹, the shares are 24, 20, 13, 5, 3, 3, 2 and 3%, with 5% above 100. By branch, counted from the lowest at each wavevector, the first 6 carry 16, 22, 27, 9, 6 and 1%, and the other 30 together 18%.", "These are the 8 modes with the largest shares of the heat on this mesh of 750 wavevectors, each with its number of equivalent wavevectors, its frequency, speed and lifetime, and their joint share: branch 3 at q = (1/15, 0, 0), ×2, 18 cm⁻¹, 3.4 km/s, 44 ps, 4.5%; branch 3 at q = (1/15, 0, 1/5), ×4, 27 cm⁻¹, 3.2 km/s, 14 ps, 2.5%; branch 2 at q = (1/15, 0, 1/5), ×4, 18 cm⁻¹, 2.2 km/s, 30 ps, 2.5%; branch 3 at q = (0, 0, 1/5), ×2, 23 cm⁻¹, 3.5 km/s, 18 ps, 2.4%; branch 3 at q = (1/15, 1/5, 1/5), ×8, 28 cm⁻¹, 3.1 km/s, 8.4 ps, 2.3%; branch 3 at q = (0, 1/5, 1/5), ×4, 24 cm⁻¹, 3.4 km/s, 9.9 ps, 1.9%; branch 2 at q = (1/15, 1/5, 1/5), ×8, 20 cm⁻¹, 2.1 km/s, 14 ps, 1.8%; branch 3 at q = (1/15, 1/5, 0), ×4, 21 cm⁻¹, 3.1 km/s, 11 ps, 1.6%. The modes nearest Γ also stand for the longer waves that the mesh misses, so their shares, and those of the lowest frequencies, depend on the mesh. The four-phonon rates are sampled at random, so the lifetime and share of a mode that is scattered mostly that way can be far off.", "It would be 33% higher without four-phonon scattering, the same with one isotope of each element, and 1% lower by relaxation times, which treat every collision as resisting the flow. Tunnelling between modes gives 15% of it, or 0.11 W/(m K), which is left out of the shares of the heat above. Our own correction for the longest sound waves, which phono3py's mesh samples poorly, gives 10% of the conductivity. In grains of 100 nm, whose walls scatter every phonon, it is 0.64 W/(m K), or 85% as much. That includes 0.11 W/(m K) of tunnelling, which was calculated again with the walls' scattering added to the modes' widths. Of the heat in those grains, tunnelling aside, half is carried below 35 cm⁻¹ and nine tenths below 87, and the lowest three branches carry 60%. With tunnelling, the conductivity within such a grain is 0.90 W/(m K) along a, 0.26 along b and 0.76 along c. Tunnelling isn't calculated again for the mean values without four-phonon scattering and with one isotope of each element, but is held at 0.11 W/(m K).", "By the fitted force constants, the lowest optical mode at Γ is 40 cm⁻¹, with 48% of its kinetic energy on Th, 33% on Se (28% on Se2) and 18% on Rb; and the lowest mode of the waves that double the cell, at the zone-boundary point q = (1, 0, 0) ≡ (0, 1, 0), is 20 cm⁻¹, moving the atoms mostly along c, with 43% of its kinetic energy on Th, 37% on Se (24% on Se2 and 14% on Se1) and 17% on Ag. Under 40 cm⁻¹ the fit can be off by tens of cm⁻¹, and can hide a weak instability. A mode can be low because its atoms are heavy, so these shares needn't show which atom is held most loosely.", "At 600 K its phonons are strongly damped. Heat then also shifts their frequencies, which is left out, and can change the value by a third or more.", "A separate calculation of its harmonic spectrum, by frozen waves, found no imaginary mode at its own wavevectors."]}, "run_times": {"this_property": ["Drawing of randomly displaced supercells: 1 s on 4 vCPUs (Intel Xeon).", "r²SCAN+rVV10 single point, 122 runs: from 9 s (36 atoms, 2×2×2 k-mesh) to 69 s (60 atoms, 6 k-points) on 16 vCPUs, summing to 51 min.", "r²SCAN DFPT permittivity and Born charges with their ground state (12 atoms, 40 k-points, further k-points of its own for the field's response): 32 s on 16 vCPUs (AMD EPYC).", "phono3py and FourPhonon, phonon Boltzmann transport with three-phonon scattering and randomly sampled four-phonon processes, after a fit of force constants to given forces (12 atoms, 750 three-phonon q-points): 3.8 min on 16 vCPUs (AMD EPYC).", "Together these used 15 vCPU-hours."]}}